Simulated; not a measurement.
{"formula": "VNi2Al5", "space_group": "I4/mmm", "property": "plasma frequency and Fermi velocity", "method": {"name": "r²SCAN", "program": "The DFT code and BoltzTraP2 26.3.1", "known_error": "In our tests on 28 metals, its plasma frequencies missed the measured ones by 13% in the median and were mostly too high, most of all in the magnets Fe and FeSn, at 1.7 and 2.6 times the measured."}, "notes": ["BoltzTraP2 interpolated the bands from 180 irreducible k-points. The sums over the Fermi surface are at 300 K, without spin–orbit coupling. The plasma frequency is Drude's, unscreened. All electrons are taken to have one mean free path λ, which isn't calculated. Correlations that make electrons heavier are left out."], "values": {"plasma_frequency_eV": 3.81, "rms_fermi_velocity_1e5_m_per_s": 4.53, "resistivity_times_mean_free_path_1e-16_ohm_m2": 16.4, "lowest_plasma_frequency_eV": 2.82, "highest_plasma_frequency_eV": 4.21, "resistivity_times_mean_free_path_along_best_axis_1e-16_ohm_m2": 13.7, "resistivity_times_mean_free_path_along_worst_axis_1e-16_ohm_m2": 27.1}, "structure": {"cell": {"a": 3.885, "c": 14.007}, "sites": [["V", "2a", 0, 0, 0], ["Ni", "4e", 0, 0, 0.2443], ["Al", "2b", 0, 0, 0.5], ["Al", "8g", 0, 0.5, 0.1424]], "relaxed_in": "r²SCAN", "starting_structure": "a calculated one from the Alexandria database"}, "ground_state": {"method": "r²SCAN", "program": "dft", "energy_above_hull_meV_per_atom": 51, "magnetic_order": "none"}, "notes_on_the_results": {"notes": ["The plasma frequency is 4.21 eV in the ab plane and 2.82 along c, with a root mean square of 3.81. On their own k-mesh, these sums have 0.36 states per eV and atom at the Fermi level.", "The resistivity times λ is 13.7 × 10⁻¹⁶ Ω m² in the ab plane and 27.1 along c, with a harmonic mean of 16.4."]}, "run_times": {"this_property": ["r²SCAN single point with band energies, 2 runs (8 atoms, 400 k-points): 10 s (bands at 87 k-points) and 13 s (bands at 180 k-points) on 4 vCPUs (AMD EPYC).", "r²SCAN single point with band energies (8 atoms, 400 k-points, bands at 320 k-points): 8 s on 16 vCPUs (AMD EPYC).", "BoltzTraP2, band interpolation and Boltzmann transport, 2 runs (8 atoms, 5 bands): 5 s (87 irreducible k-points) and 6 s (180 irreducible k-points) on 4 vCPUs (AMD EPYC).", "Together these used 4.4 vCPU-minutes."]}}